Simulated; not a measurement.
{"formula": "C10H16AgF6N4P", "space_group": "C2/c", "property": "band gap", "method": {"name": "HSE06, without phonons or spin–orbit coupling, but for the values that name the coupling", "program": "dft", "known_error": ""}, "notes": ["Coordinates of k are in the reciprocal axes of the conventional cell."], "values": {"band_gap_eV": 3.52, "gap_type": "direct", "valence_top_at": "zone-boundary point k = (0, 1, 0)", "conduction_bottom_at": "zone-boundary point k = (0, 1, 0)", "least_direct_gap_eV": 3.52, "band_gap_with_spin_orbit_eV": 3.5}, "structure": {"cell": {"a": 11.066, "b": 21.334, "c": 6.722, "beta": 112.53}, "sites": [["Ag", "4a", 0, 0, 0], ["C", "8f", 0.0889, 0.0871, 0.0466], ["C", "8f", 0.109, 0.1535, 0.549], ["C", "8f", 0.1234, 0.1913, 0.0723], ["C", "8f", 0.1825, 0.4488, 0.8493], ["C", "8f", 0.242, 0.1629, 0.1317], ["P", "4e", 0, 0.3564, 0.25], ["N", "8f", 0.0316, 0.1441, 0.0217], ["N", "8f", 0.2184, 0.0994, 0.1137], ["H", "8f", 0.0974, 0.24, 0.0688], ["H", "8f", 0.1277, 0.201, 0.5098], ["H", "8f", 0.1478, 0.449, 0.9807], ["H", "8f", 0.1485, 0.1203, 0.4666], ["H", "8f", 0.1013, 0.4398, 0.6977], ["H", "8f", 0.1569, 0.1461, 0.722], ["H", "8f", 0.1605, 0.3183, 0.8126], ["H", "8f", 0.2266, 0.4939, 0.8426], ["F", "8f", 0.0332, 0.3557, 0.0349], ["F", "8f", 0.1094, 0.3029, 0.3557], ["F", "8f", 0.1091, 0.41, 0.3536]], "relaxed_in": "r²SCAN+rVV10", "starting_structure": "a measured one from the Crystallography Open Database"}, "ground_state": {"method": "r²SCAN+rVV10", "program": "dft", "energy_above_hull_meV_per_atom": 200, "band_gap_eV": 2.66, "magnetic_order": "none"}, "notes_on_the_results": {"notes": ["The gap with spin–orbit coupling is HSE06's, less the 0.02 eV that the coupling takes from the gap in r²SCAN on this structure.", "The remaining notes are on the crystal's structure and ground state.", "Its volume ends 8% smaller than in the measured structure from which it began. The calculation leaves out thermal and zero-point expansion."]}, "run_times": {"this_property": ["HSE06 single point with band energies (76 atoms, 16 k-points, bands at 1 k-point): 66 s on 32 vCPUs (Intel Xeon).", "r²SCAN single point, 2 runs (76 atoms): 12 s (16 k-points) and 41 s (63 k-points) on 16 vCPUs (Intel Xeon).", "r²SCAN single point with band energies, 3 runs (76 atoms, 16 k-points): from 23 s (bands at 9 k-points) to 43 s (bands at 25 k-points) on 16 vCPUs (Intel Xeon), summing to 1.7 min.", "r²SCAN+SOC single point with band energies (76 atoms, 16 k-points, with a search for the band edges over many further k-points): 82 s on 16 vCPUs (Intel Xeon).", "Together these used 99 vCPU-minutes.", "Of these, the runs added for a study of the band edges with spin–orbit coupling (methods run: r²SCAN, r²SCAN+SOC) used 64 vCPU-minutes.", "A calculation may also rest on runs that weren't added for it."]}}